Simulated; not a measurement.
{"series": "On the (110) face of a rutile difluoride, a metal atom takes 2 acac in exchange for the surface's halide", "what_changes": "the compound", "about": "These values are gathered from the members' own records, and the series may have further members that aren't given here. A pair of members is compared in the methods that have both. The methods disagree on it if two put it in opposite orders, each by more than any stated margin, and it's otherwise too close to tell if one is within that margin. Signs are counted likewise. A percentage is null where the mean size is within the margin. Agreement between methods doesn't show that they're right.", "quantities": [{"quantity": "the energy to take up the last ligand from its acid, in eV", "methods_and_checks": ["A model of a step in thermal atomic layer etching. Materials and reagents are varied systematically, so this pair needn't be a known or workable etch. Each value is the energy of its equation's right side less the left, so a large positive one is a very unfavourable step. What isn't in square brackets is a gas. Each gas is the one written molecule, though some would condense or form dimers, as those of Al and Ga do strongly. Plane-wave PAW DFT, with no zero-point terms. Learned potentials proposed the structures, r²SCAN+rVV10 converged them, and any other method is a single point on those. RPBE has no dispersion term, so can put a state that dispersion binds, as it does a large adsorbed molecule, far too high. This sort missed our check against the temperatures at which chlorosilanes and TiCl₄ begin to etch fluoride powders, which tests only an order. Over 17 cases, the energy of an atom's whole removal from one flat face in r²SCAN+rVV10 put 28 of 38 like pairs (74%) in the measured order, where the mark was 75% and chance gives 50%. Those cases rest on seven slabs, and no other ligand or sort of surface was tested. With two or more ligands on the atom, one search alone can miss a far lower form. "], "members": [{"member": "CoF₂", "note": "[Co with 1 acac] + Hacac → [Co with 2 acac] + HF. With 2 acac, a form with a ligand on a neighbouring atom may lie lower. With 2 acac, 1 of the surface's own F has gone to a new site, and that state's energy includes this, on which the methods can differ much. acac is acetylacetonate. HSE06-D3(BJ), RPBE and rev-vdW-DF2 are less sure here.", "r²SCAN+rVV10": -0.27, "HSE06-D3(BJ)": -0.05, "rev-vdW-DF2": -0.18, "RPBE": 1.3}, {"member": "MgF₂", "note": "[Mg with 1 acac] + Hacac → [Mg with 2 acac] + HF. acac is acetylacetonate. By a learned potential, the surface with 2 acac on its Mg atom and 2 F fewer is metastable by about 1.1 eV.", "r²SCAN+rVV10": 0.22, "HSE06-D3(BJ)": 0.22, "rev-vdW-DF2": 0.3, "RPBE": 1.34, "ωB97M-V": 0.08}, {"member": "NiF₂", "note": "[Ni with 1 acac] + Hacac → [Ni with 2 acac] + HF. With 2 acac, a form with a ligand on a neighbouring atom may lie lower. acac is acetylacetonate. rev-vdW-DF2 is less sure here.", "r²SCAN+rVV10": -0.28, "HSE06-D3(BJ)": 0.02, "rev-vdW-DF2": -0.19, "RPBE": 1.45}, {"member": "ZnF₂", "note": "[Zn with 1 acac] + Hacac → [Zn with 2 acac] + HF. With 2 acac, 1 of the surface's own F has gone to a new site, and that state's energy includes this, on which the methods can differ much. acac is acetylacetonate.", "r²SCAN+rVV10": -0.13, "HSE06-D3(BJ)": 0.02, "rev-vdW-DF2": 0.01, "RPBE": 1.46, "ωB97M-V": -0.19}], "agreement": {"margin": 0.03, "all methods but RPBE": {"on_each_member's_sign": {"agree": 2, "disagree": 0, "too_close_to_tell": 2}, "on_each_pair's_order": {"agree": 4, "disagree": 0, "too_close_to_tell": 2}}, "all methods": {"on_each_member's_sign": {"agree": 1, "disagree": 3}, "on_each_pair's_order": {"agree": 2, "disagree": 2, "too_close_to_tell": 2}}, "HSE06-D3(BJ) against r²SCAN+rVV10": {"on_each_member's_sign": {"agree": 2, "disagree": 0, "too_close_to_tell": 2}, "on_each_pair's_order": {"agree": 4, "disagree": 0, "too_close_to_tell": 2}, "mean_difference": 0.168, "mean_absolute_difference_as_percent_of_the_mean_size": 74.4, "mean_absolute_difference_in_changes_between_members_as_percent_of_their_mean_size": 59.1}, "rev-vdW-DF2 against r²SCAN+rVV10": {"on_each_member's_sign": {"agree": 3, "disagree": 0, "too_close_to_tell": 1}, "on_each_pair's_order": {"agree": 5, "disagree": 0, "too_close_to_tell": 1}, "mean_difference": 0.1, "mean_absolute_difference_as_percent_of_the_mean_size": 44.4, "mean_absolute_difference_in_changes_between_members_as_percent_of_their_mean_size": 11.0}, "ωB97M-V against r²SCAN+rVV10": {"on_each_member's_sign": {"agree": 2, "disagree": 0}, "on_each_pair's_order": {"agree": 1, "disagree": 0}, "mean_difference": -0.1, "mean_absolute_difference_as_percent_of_the_mean_size": 57.1, "mean_absolute_difference_in_changes_between_members_as_percent_of_their_mean_size": 22.9}, "RPBE against r²SCAN+rVV10": {"on_each_member's_sign": {"agree": 1, "disagree": 3}, "on_each_pair's_order": {"agree": 2, "disagree": 2, "too_close_to_tell": 2}, "mean_difference": 1.5, "mean_absolute_difference_as_percent_of_the_mean_size": 667.8, "mean_absolute_difference_in_changes_between_members_as_percent_of_their_mean_size": 112.8}}}, {"quantity": "the energy for the atom to leave with its ligands, in eV", "methods_and_checks": ["A model of a step in thermal atomic layer etching. Materials and reagents are varied systematically, so this pair needn't be a known or workable etch. Each value is the energy of its equation's right side less the left, so a large positive one is a very unfavourable step. What isn't in square brackets is a gas. Each gas is the one written molecule, though some would condense or form dimers, as those of Al and Ga do strongly. Plane-wave PAW DFT, with no zero-point terms. Learned potentials proposed the structures, r²SCAN+rVV10 converged them, and any other method is a single point on those. RPBE has no dispersion term, so can put a state that dispersion binds, as it does a large adsorbed molecule, far too high. This sort missed our check against the temperatures at which chlorosilanes and TiCl₄ begin to etch fluoride powders, which tests only an order. Over 17 cases, the energy of an atom's whole removal from one flat face in r²SCAN+rVV10 put 28 of 38 like pairs (74%) in the measured order, where the mark was 75% and chance gives 50%. Those cases rest on seven slabs, and no other ligand or sort of surface was tested. With two or more ligands on the atom, one search alone can miss a far lower form. "], "members": [{"member": "CoF₂", "note": "[Co with 2 acac] → [vacancy] + Co(acac)₂. With 2 acac, a form with a ligand on a neighbouring atom may lie lower. With 2 acac, 1 of the surface's own F has gone to a new site, and that state's energy includes this, on which the methods can differ much. In r²SCAN+rVV10 another spin of Co(acac)₂ lies within 0.3 eV, which the other methods didn't calculate and may prefer. In r²SCAN+rVV10 the vacancy can heal by 0.5 eV. HSE06-D3(BJ), RPBE and rev-vdW-DF2 are less sure here.", "r²SCAN+rVV10": 3.79, "HSE06-D3(BJ)": 3.23, "rev-vdW-DF2": 2.75, "RPBE": -0.62}, {"member": "MgF₂", "note": "[Mg with 2 acac] → [vacancy] + Mg(acac)₂. By a learned potential, the surface with 2 acac on its Mg atom and 2 F fewer is metastable by about 1.1 eV. In r²SCAN+rVV10 the vacancy can heal by 1.0 eV.", "r²SCAN+rVV10": 4.75, "HSE06-D3(BJ)": 4.55, "rev-vdW-DF2": 4.0, "RPBE": 1.42, "ωB97M-V": 4.68}, {"member": "NiF₂", "note": "[Ni with 2 acac] → [vacancy] + Ni(acac)₂. With 2 acac, a form with a ligand on a neighbouring atom may lie lower. In r²SCAN+rVV10 another spin of Ni(acac)₂ lies within 0.3 eV, which the other methods didn't calculate and may prefer. The Ni ion's spin changes, on which methods differ much. In r²SCAN+rVV10 the vacancy can heal by 0.9 eV. HSE06-D3(BJ) and rev-vdW-DF2 are less sure here.", "r²SCAN+rVV10": 4.64, "HSE06-D3(BJ)": 4.16, "rev-vdW-DF2": 2.77, "RPBE": -0.43}, {"member": "ZnF₂", "note": "[Zn with 2 acac] → [vacancy] + Zn(acac)₂. With 2 acac, 1 of the surface's own F has gone to a new site, and that state's energy includes this, on which the methods can differ much. In r²SCAN+rVV10 the vacancy can heal by 0.7 eV.", "r²SCAN+rVV10": 3.49, "HSE06-D3(BJ)": 2.9, "rev-vdW-DF2": 2.54, "RPBE": -0.64, "ωB97M-V": 3.37}], "agreement": {"margin": 0.03, "all methods but RPBE": {"on_each_member's_sign": {"agree": 4, "disagree": 0}, "on_each_pair's_order": {"agree": 5, "disagree": 0, "too_close_to_tell": 1}}, "all methods": {"on_each_member's_sign": {"agree": 1, "disagree": 3}, "on_each_pair's_order": {"agree": 4, "disagree": 0, "too_close_to_tell": 2}}, "HSE06-D3(BJ) against r²SCAN+rVV10": {"on_each_member's_sign": {"agree": 4, "disagree": 0}, "on_each_pair's_order": {"agree": 6, "disagree": 0}, "mean_difference": -0.458, "mean_absolute_difference_as_percent_of_the_mean_size": 11.0, "mean_absolute_difference_in_changes_between_members_as_percent_of_their_mean_size": 27.0}, "rev-vdW-DF2 against r²SCAN+rVV10": {"on_each_member's_sign": {"agree": 4, "disagree": 0}, "on_each_pair's_order": {"agree": 5, "disagree": 0, "too_close_to_tell": 1}, "mean_difference": -1.15, "mean_absolute_difference_as_percent_of_the_mean_size": 27.7, "mean_absolute_difference_in_changes_between_members_as_percent_of_their_mean_size": 74.5}, "ωB97M-V against r²SCAN+rVV10": {"on_each_member's_sign": {"agree": 2, "disagree": 0}, "on_each_pair's_order": {"agree": 1, "disagree": 0}, "mean_difference": -0.095, "mean_absolute_difference_as_percent_of_the_mean_size": 2.3, "mean_absolute_difference_in_changes_between_members_as_percent_of_their_mean_size": 4.0}, "RPBE against r²SCAN+rVV10": {"on_each_member's_sign": {"agree": 1, "disagree": 3}, "on_each_pair's_order": {"agree": 5, "disagree": 0, "too_close_to_tell": 1}, "mean_difference": -4.23, "mean_absolute_difference_as_percent_of_the_mean_size": 101.6, "mean_absolute_difference_in_changes_between_members_as_percent_of_their_mean_size": 118.8}}}, {"quantity": "the energy of the whole removal from this site, in eV", "methods_and_checks": ["A model of a step in thermal atomic layer etching. Materials and reagents are varied systematically, so this pair needn't be a known or workable etch. Each value is the energy of its equation's right side less the left, so a large positive one is a very unfavourable step. What isn't in square brackets is a gas. Each gas is the one written molecule, though some would condense or form dimers, as those of Al and Ga do strongly. Plane-wave PAW DFT, with no zero-point terms. Learned potentials proposed the structures, r²SCAN+rVV10 converged them, and any other method is a single point on those. RPBE has no dispersion term, so can put a state that dispersion binds, as it does a large adsorbed molecule, far too high. This sort missed our check against the temperatures at which chlorosilanes and TiCl₄ begin to etch fluoride powders, which tests only an order. Over 17 cases, the energy of an atom's whole removal from one flat face in r²SCAN+rVV10 put 28 of 38 like pairs (74%) in the measured order, where the mark was 75% and chance gives 50%. Those cases rest on seven slabs, and no other ligand or sort of surface was tested. With two or more ligands on the atom, one search alone can miss a far lower form. "], "members": [{"member": "CoF₂", "note": "[surface] + 2 Hacac → [vacancy] + Co(acac)₂ + 2 HF. In r²SCAN+rVV10 another spin of Co(acac)₂ lies within 0.3 eV, which the other methods didn't calculate and may prefer. In r²SCAN+rVV10 the vacancy can heal by 0.5 eV. HSE06-D3(BJ), RPBE and rev-vdW-DF2 are less sure here.", "r²SCAN+rVV10": 2.86, "HSE06-D3(BJ)": 2.63, "rev-vdW-DF2": 1.94, "RPBE": 0.9}, {"member": "MgF₂", "note": "[surface] + 2 Hacac → [vacancy] + Mg(acac)₂ + 2 HF. In r²SCAN+rVV10 the vacancy can heal by 1.0 eV.", "r²SCAN+rVV10": 4.62, "HSE06-D3(BJ)": 4.32, "rev-vdW-DF2": 4.08, "RPBE": 3.16, "ωB97M-V": 4.32}, {"member": "NiF₂", "note": "[surface] + 2 Hacac → [vacancy] + Ni(acac)₂ + 2 HF. In r²SCAN+rVV10 another spin of Ni(acac)₂ lies within 0.3 eV, which the other methods didn't calculate and may prefer. The Ni ion's spin changes, on which methods differ much. In r²SCAN+rVV10 the vacancy can heal by 0.9 eV. HSE06-D3(BJ) and rev-vdW-DF2 are less sure here.", "r²SCAN+rVV10": 3.64, "HSE06-D3(BJ)": 3.55, "rev-vdW-DF2": 1.97, "RPBE": 1.22, "ωB97M-V": 3.89}, {"member": "ZnF₂", "note": "[surface] + 2 Hacac → [vacancy] + Zn(acac)₂ + 2 HF. In r²SCAN+rVV10 the vacancy can heal by 0.7 eV.", "r²SCAN+rVV10": 2.92, "HSE06-D3(BJ)": 2.49, "rev-vdW-DF2": 2.3, "RPBE": 1.3, "ωB97M-V": 2.69}], "agreement": {"margin": 0.03, "all methods but RPBE": {"on_each_member's_sign": {"agree": 4, "disagree": 0}, "on_each_pair's_order": {"agree": 3, "disagree": 2, "too_close_to_tell": 1}}, "all methods": {"on_each_member's_sign": {"agree": 4, "disagree": 0}, "on_each_pair's_order": {"agree": 3, "disagree": 2, "too_close_to_tell": 1}}, "HSE06-D3(BJ) against r²SCAN+rVV10": {"on_each_member's_sign": {"agree": 4, "disagree": 0}, "on_each_pair's_order": {"agree": 5, "disagree": 1}, "mean_difference": -0.262, "mean_absolute_difference_as_percent_of_the_mean_size": 7.5, "mean_absolute_difference_in_changes_between_members_as_percent_of_their_mean_size": 18.2}, "rev-vdW-DF2 against r²SCAN+rVV10": {"on_each_member's_sign": {"agree": 4, "disagree": 0}, "on_each_pair's_order": {"agree": 4, "disagree": 1, "too_close_to_tell": 1}, "mean_difference": -0.938, "mean_absolute_difference_as_percent_of_the_mean_size": 26.7, "mean_absolute_difference_in_changes_between_members_as_percent_of_their_mean_size": 61.5}, "ωB97M-V against r²SCAN+rVV10": {"on_each_member's_sign": {"agree": 3, "disagree": 0}, "on_each_pair's_order": {"agree": 3, "disagree": 0}, "mean_difference": -0.0933, "mean_absolute_difference_as_percent_of_the_mean_size": 7.0, "mean_absolute_difference_in_changes_between_members_as_percent_of_their_mean_size": 32.4}, "RPBE against r²SCAN+rVV10": {"on_each_member's_sign": {"agree": 4, "disagree": 0}, "on_each_pair's_order": {"agree": 5, "disagree": 1}, "mean_difference": -1.86, "mean_absolute_difference_as_percent_of_the_mean_size": 53.1, "mean_absolute_difference_in_changes_between_members_as_percent_of_their_mean_size": 53.7}}}, {"quantity": "the energy of the whole removal from the bulk crystal, in eV", "methods_and_checks": ["A model of a step in thermal atomic layer etching. Materials and reagents are varied systematically, so this pair needn't be a known or workable etch. Each value is the energy of its equation's right side less the left, so a large positive one is a very unfavourable step. What isn't in square brackets is a gas. Each gas is the one written molecule, though some would condense or form dimers, as those of Al and Ga do strongly. Plane-wave PAW DFT, with no zero-point terms. Learned potentials proposed the structures, r²SCAN+rVV10 converged them, and any other method is a single point on those. RPBE has no dispersion term, so can put a state that dispersion binds, as it does a large adsorbed molecule, far too high. This sort missed our check against the temperatures at which chlorosilanes and TiCl₄ begin to etch fluoride powders, which tests only an order. Over 17 cases, the energy of an atom's whole removal from one flat face in r²SCAN+rVV10 put 28 of 38 like pairs (74%) in the measured order, where the mark was 75% and chance gives 50%. Those cases rest on seven slabs, and no other ligand or sort of surface was tested. With two or more ligands on the atom, one search alone can miss a far lower form. "], "members": [{"member": "CoF₂", "note": "[Co's share of the crystal] + 2 Hacac → Co(acac)₂ + 2 HF. In r²SCAN+rVV10 another spin of Co(acac)₂ lies within 0.3 eV, which the other methods didn't calculate and may prefer.", "r²SCAN+rVV10": 1.62, "HSE06-D3(BJ)": 1.48, "rev-vdW-DF2": 1.07, "RPBE": 0.46}, {"member": "MgF₂", "note": "[Mg's share of the crystal] + 2 Hacac → Mg(acac)₂ + 2 HF.", "r²SCAN+rVV10": 2.78, "HSE06-D3(BJ)": 2.6, "rev-vdW-DF2": 2.48, "RPBE": 1.83, "ωB97M-V": 2.54}, {"member": "NiF₂", "note": "[Ni's share of the crystal] + 2 Hacac → Ni(acac)₂ + 2 HF. In r²SCAN+rVV10 another spin of Ni(acac)₂ lies within 0.3 eV, which the other methods didn't calculate and may prefer. The Ni ion's spin changes, on which methods differ much.", "r²SCAN+rVV10": 1.68, "HSE06-D3(BJ)": 1.74, "rev-vdW-DF2": 0.44, "RPBE": 0.13, "ωB97M-V": 1.9}, {"member": "ZnF₂", "note": "[Zn's share of the crystal] + 2 Hacac → Zn(acac)₂ + 2 HF.", "r²SCAN+rVV10": 1.75, "HSE06-D3(BJ)": 1.48, "rev-vdW-DF2": 1.38, "RPBE": 0.75, "ωB97M-V": 1.56}], "agreement": {"margin": 0.03, "all methods but RPBE": {"on_each_member's_sign": {"agree": 4, "disagree": 0}, "on_each_pair's_order": {"agree": 3, "disagree": 2, "too_close_to_tell": 1}}, "all methods": {"on_each_member's_sign": {"agree": 4, "disagree": 0}, "on_each_pair's_order": {"agree": 3, "disagree": 2, "too_close_to_tell": 1}}, "HSE06-D3(BJ) against r²SCAN+rVV10": {"on_each_member's_sign": {"agree": 4, "disagree": 0}, "on_each_pair's_order": {"agree": 4, "disagree": 1, "too_close_to_tell": 1}, "mean_difference": -0.132, "mean_absolute_difference_as_percent_of_the_mean_size": 8.3, "mean_absolute_difference_in_changes_between_members_as_percent_of_their_mean_size": 29.0}, "rev-vdW-DF2 against r²SCAN+rVV10": {"on_each_member's_sign": {"agree": 4, "disagree": 0}, "on_each_pair's_order": {"agree": 5, "disagree": 1}, "mean_difference": -0.615, "mean_absolute_difference_as_percent_of_the_mean_size": 31.4, "mean_absolute_difference_in_changes_between_members_as_percent_of_their_mean_size": 84.5}, "ωB97M-V against r²SCAN+rVV10": {"on_each_member's_sign": {"agree": 3, "disagree": 0}, "on_each_pair's_order": {"agree": 2, "disagree": 1}, "mean_difference": -0.07, "mean_absolute_difference_as_percent_of_the_mean_size": 10.5, "mean_absolute_difference_in_changes_between_members_as_percent_of_their_mean_size": 41.8}, "RPBE against r²SCAN+rVV10": {"on_each_member's_sign": {"agree": 4, "disagree": 0}, "on_each_pair's_order": {"agree": 5, "disagree": 1}, "mean_difference": -1.17, "mean_absolute_difference_as_percent_of_the_mean_size": 59.5, "mean_absolute_difference_in_changes_between_members_as_percent_of_their_mean_size": 55.2}}}, {"quantity": "the energy to take up the last ligand from another reagent, in eV", "methods_and_checks": ["A model of a step in thermal atomic layer etching. Materials and reagents are varied systematically, so this pair needn't be a known or workable etch. Each value is the energy of its equation's right side less the left, so a large positive one is a very unfavourable step. What isn't in square brackets is a gas. Each gas is the one written molecule, though some would condense or form dimers, as those of Al and Ga do strongly. Plane-wave PAW DFT, with no zero-point terms. Learned potentials proposed the structures, r²SCAN+rVV10 converged them, and any other method is a single point on those. RPBE has no dispersion term, so can put a state that dispersion binds, as it does a large adsorbed molecule, far too high. This sort missed our check against the temperatures at which chlorosilanes and TiCl₄ begin to etch fluoride powders, which tests only an order. Over 17 cases, the energy of an atom's whole removal from one flat face in r²SCAN+rVV10 put 28 of 38 like pairs (74%) in the measured order, where the mark was 75% and chance gives 50%. Those cases rest on seven slabs, and no other ligand or sort of surface was tested. With two or more ligands on the atom, one search alone can miss a far lower form. "], "members": [{"member": "CoF₂", "note": "[Co with 1 acac] + Sn(acac)₂ → [Co with 2 acac] + SnF(acac). With 2 acac, a form with a ligand on a neighbouring atom may lie lower. With 2 acac, 1 of the surface's own F has gone to a new site, and that state's energy includes this, on which the methods can differ much. HSE06-D3(BJ), RPBE and rev-vdW-DF2 are less sure here.", "r²SCAN+rVV10": -0.5, "HSE06-D3(BJ)": -0.28, "rev-vdW-DF2": -0.44, "RPBE": 0.73}, {"member": "MgF₂", "note": "[Mg with 1 acac] + Sn(acac)₂ → [Mg with 2 acac] + SnF(acac). By a learned potential, the surface with 2 acac on its Mg atom and 2 F fewer is metastable by about 1.1 eV.", "r²SCAN+rVV10": -0.01, "HSE06-D3(BJ)": -0.01, "rev-vdW-DF2": 0.04, "RPBE": 0.77, "ωB97M-V": -0.06}, {"member": "NiF₂", "note": "[Ni with 1 acac] + Sn(acac)₂ → [Ni with 2 acac] + SnF(acac). With 2 acac, a form with a ligand on a neighbouring atom may lie lower. rev-vdW-DF2 is less sure here.", "r²SCAN+rVV10": -0.51, "HSE06-D3(BJ)": -0.21, "rev-vdW-DF2": -0.46, "RPBE": 0.89}, {"member": "ZnF₂", "note": "[Zn with 1 acac] + Sn(acac)₂ → [Zn with 2 acac] + SnF(acac). With 2 acac, 1 of the surface's own F has gone to a new site, and that state's energy includes this, on which the methods can differ much.", "r²SCAN+rVV10": -0.35, "HSE06-D3(BJ)": -0.21, "rev-vdW-DF2": -0.25, "RPBE": 0.89, "ωB97M-V": -0.34}], "agreement": {"margin": 0.03, "all methods but RPBE": {"on_each_member's_sign": {"agree": 3, "disagree": 1}, "on_each_pair's_order": {"agree": 4, "disagree": 0, "too_close_to_tell": 2}}, "all methods": {"on_each_member's_sign": {"agree": 0, "disagree": 4}, "on_each_pair's_order": {"agree": 2, "disagree": 2, "too_close_to_tell": 2}}, "HSE06-D3(BJ) against r²SCAN+rVV10": {"on_each_member's_sign": {"agree": 3, "disagree": 0, "too_close_to_tell": 1}, "on_each_pair's_order": {"agree": 4, "disagree": 0, "too_close_to_tell": 2}, "mean_difference": 0.165, "mean_absolute_difference_as_percent_of_the_mean_size": 48.2, "mean_absolute_difference_in_changes_between_members_as_percent_of_their_mean_size": 59.4}, "rev-vdW-DF2 against r²SCAN+rVV10": {"on_each_member's_sign": {"agree": 3, "disagree": 0, "too_close_to_tell": 1}, "on_each_pair's_order": {"agree": 5, "disagree": 0, "too_close_to_tell": 1}, "mean_difference": 0.065, "mean_absolute_difference_as_percent_of_the_mean_size": 19.0, "mean_absolute_difference_in_changes_between_members_as_percent_of_their_mean_size": 9.7}, "ωB97M-V against r²SCAN+rVV10": {"on_each_member's_sign": {"agree": 1, "disagree": 0, "too_close_to_tell": 1}, "on_each_pair's_order": {"agree": 1, "disagree": 0}, "mean_difference": -0.02, "mean_absolute_difference_as_percent_of_the_mean_size": 16.7, "mean_absolute_difference_in_changes_between_members_as_percent_of_their_mean_size": 17.6}, "RPBE against r²SCAN+rVV10": {"on_each_member's_sign": {"agree": 0, "disagree": 3, "too_close_to_tell": 1}, "on_each_pair's_order": {"agree": 2, "disagree": 2, "too_close_to_tell": 2}, "mean_difference": 1.16, "mean_absolute_difference_as_percent_of_the_mean_size": 339.4, "mean_absolute_difference_in_changes_between_members_as_percent_of_their_mean_size": 113.3}}}, {"quantity": "the energy of the whole removal from this site by that reagent, in eV", "methods_and_checks": ["A model of a step in thermal atomic layer etching. Materials and reagents are varied systematically, so this pair needn't be a known or workable etch. Each value is the energy of its equation's right side less the left, so a large positive one is a very unfavourable step. What isn't in square brackets is a gas. Each gas is the one written molecule, though some would condense or form dimers, as those of Al and Ga do strongly. Plane-wave PAW DFT, with no zero-point terms. Learned potentials proposed the structures, r²SCAN+rVV10 converged them, and any other method is a single point on those. RPBE has no dispersion term, so can put a state that dispersion binds, as it does a large adsorbed molecule, far too high. This sort missed our check against the temperatures at which chlorosilanes and TiCl₄ begin to etch fluoride powders, which tests only an order. Over 17 cases, the energy of an atom's whole removal from one flat face in r²SCAN+rVV10 put 28 of 38 like pairs (74%) in the measured order, where the mark was 75% and chance gives 50%. Those cases rest on seven slabs, and no other ligand or sort of surface was tested. With two or more ligands on the atom, one search alone can miss a far lower form. "], "members": [{"member": "CoF₂", "note": "[surface] + 2 Sn(acac)₂ → [vacancy] + Co(acac)₂ + 2 SnF(acac). In r²SCAN+rVV10 another spin of Co(acac)₂ lies within 0.3 eV, which the other methods didn't calculate and may prefer. In r²SCAN+rVV10 the vacancy can heal by 0.5 eV. HSE06-D3(BJ), RPBE and rev-vdW-DF2 are less sure here.", "r²SCAN+rVV10": 2.4, "HSE06-D3(BJ)": 2.17, "rev-vdW-DF2": 1.42, "RPBE": -0.23}, {"member": "MgF₂", "note": "[surface] + 2 Sn(acac)₂ → [vacancy] + Mg(acac)₂ + 2 SnF(acac). In r²SCAN+rVV10 the vacancy can heal by 1.0 eV.", "r²SCAN+rVV10": 4.16, "HSE06-D3(BJ)": 3.86, "rev-vdW-DF2": 3.56, "RPBE": 2.03, "ωB97M-V": 4.02}, {"member": "NiF₂", "note": "[surface] + 2 Sn(acac)₂ → [vacancy] + Ni(acac)₂ + 2 SnF(acac). In r²SCAN+rVV10 another spin of Ni(acac)₂ lies within 0.3 eV, which the other methods didn't calculate and may prefer. The Ni ion's spin changes, on which methods differ much. In r²SCAN+rVV10 the vacancy can heal by 0.9 eV. HSE06-D3(BJ) and rev-vdW-DF2 are less sure here.", "r²SCAN+rVV10": 3.19, "HSE06-D3(BJ)": 3.09, "rev-vdW-DF2": 1.44, "RPBE": 0.09, "ωB97M-V": 3.59}, {"member": "ZnF₂", "note": "[surface] + 2 Sn(acac)₂ → [vacancy] + Zn(acac)₂ + 2 SnF(acac). In r²SCAN+rVV10 the vacancy can heal by 0.7 eV.", "r²SCAN+rVV10": 2.47, "HSE06-D3(BJ)": 2.03, "rev-vdW-DF2": 1.78, "RPBE": 0.17, "ωB97M-V": 2.4}], "agreement": {"margin": 0.03, "all methods but RPBE": {"on_each_member's_sign": {"agree": 4, "disagree": 0}, "on_each_pair's_order": {"agree": 3, "disagree": 2, "too_close_to_tell": 1}}, "all methods": {"on_each_member's_sign": {"agree": 3, "disagree": 1}, "on_each_pair's_order": {"agree": 3, "disagree": 2, "too_close_to_tell": 1}}, "HSE06-D3(BJ) against r²SCAN+rVV10": {"on_each_member's_sign": {"agree": 4, "disagree": 0}, "on_each_pair's_order": {"agree": 5, "disagree": 1}, "mean_difference": -0.268, "mean_absolute_difference_as_percent_of_the_mean_size": 8.8, "mean_absolute_difference_in_changes_between_members_as_percent_of_their_mean_size": 18.2}, "rev-vdW-DF2 against r²SCAN+rVV10": {"on_each_member's_sign": {"agree": 4, "disagree": 0}, "on_each_pair's_order": {"agree": 4, "disagree": 1, "too_close_to_tell": 1}, "mean_difference": -1.01, "mean_absolute_difference_as_percent_of_the_mean_size": 32.9, "mean_absolute_difference_in_changes_between_members_as_percent_of_their_mean_size": 62.3}, "ωB97M-V against r²SCAN+rVV10": {"on_each_member's_sign": {"agree": 3, "disagree": 0}, "on_each_pair's_order": {"agree": 3, "disagree": 0}, "mean_difference": 0.0633, "mean_absolute_difference_as_percent_of_the_mean_size": 6.2, "mean_absolute_difference_in_changes_between_members_as_percent_of_their_mean_size": 32.0}, "RPBE against r²SCAN+rVV10": {"on_each_member's_sign": {"agree": 3, "disagree": 1}, "on_each_pair's_order": {"agree": 5, "disagree": 1}, "mean_difference": -2.54, "mean_absolute_difference_as_percent_of_the_mean_size": 83.1, "mean_absolute_difference_in_changes_between_members_as_percent_of_their_mean_size": 54.0}}}]}